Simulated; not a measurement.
{"formula": "Ag2RhCl6", "space_group": "R-3", "property": "band gap", "method": {"name": "HSE06, without phonons or spin–orbit coupling", "program": "dft", "known_error": "In our tests HSE06 and r²SCAN disagreed on which magnets are half-metals, as on Co₂MnSi and Co₂FeSi, and we have no test of one spin's gap against measurement."}, "notes": ["HSE06 exaggerates a metal's splitting of the spins, and can make a half-metal of one that really has no such gap, or no moments.", "The calculation keeps the crystal's symmetry, so it could miss a gap that needs orbitals or charges to order, or atoms to pair.", "Spin–orbit coupling, which is left out, can open a gap in a partly filled 4d or 5d shell.", "An atomic sphere holds only a third to three quarters of a 4d or 5d ion's spin.", "The remaining notes are on the crystal's structure and ground state.", "Without a U, r²SCAN+rVV10 can turn an insulating oxide or halide with moments into a metal.", "r²SCAN+rVV10 can give a metal moments that are too large, or that the real one lacks, and can choose the wrong order."], "caution": "The crystal's structure or ground state is in some doubt; see the notes after the results.", "structure": {"cell": {"a": 6.507, "c": 16.279}, "sites": [["Ag", "6c", 0, 0, 0.3255], ["Rh", "3a", 0, 0, 0], ["Cl", "18f", 0.0146, 0.3005, 0.0828]], "relaxed_in": "r²SCAN+rVV10", "starting_structure": "a calculated one, made by putting other elements into a structure from the Materials Project or the Crystallography Open Database and relaxing it with the learned potential PET-OMat"}, "values": {"band_gap_eV": 0.0, "gap_of_one_spin_eV": 3.15, "sizes_of_the_largest_moments_within_atomic_spheres_μB": {"Ag": 0.15, "Rh": 0.12}}, "ground_state": {"method": "r²SCAN+rVV10", "program": "dft", "energy_above_hull_meV_per_atom": 24, "band_gap_eV": 0.0, "magnetic_order": "ferromagnetic"}, "notes_on_the_results": {"notes": ["It is a half-metal in HSE06: the majority spin has a gap of 3.15 eV, with the Fermi level about 0.3 eV above the gap's lower edge.", "In r²SCAN+rVV10 it is a half-metal too.", "The remaining notes are on the crystal's structure and ground state.", "The Ag ions lie on a symmetry axis and, by a rough count from the net moment, may have their d level partly filled. Uniform strains that split it led to no clearly lower state, but no run started from a Jahn–Teller distortion that alternates from ion to ion. So r²SCAN+rVV10 could have missed a gap that needs such a distortion, or an order of the orbitals or charges."]}, "run_times": {"this_property": ["HSE06 single point with band energies (9 atoms, 4×4×4 k-mesh, bands at 10 k-points, spin-polarised): 40 s on 16 vCPUs (AMD EPYC).", "PBEsol+U single point (9 atoms, 16 k-points, spin-polarised): 6 s on 4 vCPUs (Intel Xeon).", "HSE06 single point (9 atoms, 4×4×4 k-mesh, spin-polarised): 20 s on 16 vCPUs (AMD EPYC).", "Together these used 16 vCPU-minutes."]}}